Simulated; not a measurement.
{"series": "A molecule breaks one of a surface atom's bonds (the etchant: H₂O; the surface: Si₀.₅Ge₀.₅(100)-(2×1), with one H on each dimer atom; the site: 2; the bond: to *Ge (a back bond); the atom's end groups: (OH)₂; the atom's bonds to the solid: 2; the earlier steps: 1 × H₂O)", "what_changes": "the proton's relay", "about": "These values are gathered from the members' own records, and the series may have further members that aren't given here. A pair of members is compared in the methods that have both. The methods disagree on it if two put it in opposite orders, each by more than any stated margin, and it's otherwise too close to tell if one is within that margin. Signs are counted likewise. A percentage is null where the mean size is within the margin. Agreement between methods doesn't show that they're right.", "quantities": [{"quantity": "the barrier from the lowest earlier minimum on the surface to the saddle, in eV", "methods_and_checks": ["Plane-wave PAW DFT on slabs in VASP 6.6.1, with no zero-point terms. A learned potential proposed the structures, r²SCAN+rVV10 converged them, and any other method is a single point on those. Where 17 saddles from the same search were set against experiments, mostly for small molecules on silicon and metals, r²SCAN+rVV10's energy from the gas was off by 0.38 eV on average (70% of their mean size), and too low in 16. Against seven measured activation energies of eliminations from silanes, halodisilanes and germanes in the gas, r²SCAN+rVV10 with zero-point terms was off by 0.18 eV on average (8%), and missed our mark on the changes between like reactions (0.28 eV off, or about 100% of their mean size). On those molecules ωB97M-V (7%) and CCSD(T) (5%) met our marks. The highest step of one atom's removal didn't predict the measured activation energies of eight whole etches of Si and SiO₂, and missed our mark. Three of those, all by halogens or their atoms, had a stage for which no path to a stable product was found, and the other five were off by 0.8 eV on average (about 80%). These checks, and any counts of repeated searches, are from calculations in our DFT code, another code. The quickest 26 of 28 steps that were searched afresh in both codes had the same sort of outcome, though in one a search found only a part of the path. Their r²SCAN+rVV10 barriers and other energies differed by a mean 0.018 eV (under 2%), and by at most 0.05 eV but for two reaction energies (0.13 and 0.28 eV), whose searches probably found different products. The other 2 weren't compared. RPBE has no dispersion term, so can put a state that dispersion binds, as it does a large adsorbed molecule, far too high. The methods' agreement is therefore also counted without it. A value “on a cluster” is a hybrid's on the slab, corrected to the named method on a cluster that is cut from it, and so isn't independent of that hybrid's."], "members": [{"member": "H₂O", "note": "Its own record lists a doubt.", "r²SCAN+rVV10": 1.2, "HSE06-D3(BJ)": 1.35, "rev-vdW-DF2": 1.26, "RPBE": 1.64, "ωB97M-V on a cluster": 1.3}, {"member": "none", "note": "Its own record lists a doubt.", "r²SCAN+rVV10": 1.11, "HSE06-D3(BJ)": 1.15, "rev-vdW-DF2": 1.07, "RPBE": 1.31, "ωB97M-V on a cluster": 1.14}], "agreement": {"margin": 0.03, "all methods but RPBE and ωB97M-V on a cluster": {"on_each_member's_sign": {"agree": 2, "disagree": 0}, "on_each_pair's_order": {"agree": 1, "disagree": 0}}, "all methods": {"on_each_member's_sign": {"agree": 2, "disagree": 0}, "on_each_pair's_order": {"agree": 1, "disagree": 0}}, "HSE06-D3(BJ) against r²SCAN+rVV10": {"on_each_member's_sign": {"agree": 2, "disagree": 0}, "on_each_pair's_order": {"agree": 1, "disagree": 0}, "mean_difference": 0.095, "mean_absolute_difference_as_percent_of_the_mean_size": 8.2, "mean_absolute_difference_in_changes_between_members_as_percent_of_their_mean_size": 122.2}, "rev-vdW-DF2 against r²SCAN+rVV10": {"on_each_member's_sign": {"agree": 2, "disagree": 0}, "on_each_pair's_order": {"agree": 1, "disagree": 0}, "mean_difference": 0.01, "mean_absolute_difference_as_percent_of_the_mean_size": 4.3, "mean_absolute_difference_in_changes_between_members_as_percent_of_their_mean_size": 111.1}, "RPBE against r²SCAN+rVV10": {"on_each_member's_sign": {"agree": 2, "disagree": 0}, "on_each_pair's_order": {"agree": 1, "disagree": 0}, "mean_difference": 0.32, "mean_absolute_difference_as_percent_of_the_mean_size": 27.7, "mean_absolute_difference_in_changes_between_members_as_percent_of_their_mean_size": 266.7}, "ωB97M-V on a cluster against r²SCAN+rVV10": {"on_each_member's_sign": {"agree": 2, "disagree": 0}, "on_each_pair's_order": {"agree": 1, "disagree": 0}, "mean_difference": 0.065, "mean_absolute_difference_as_percent_of_the_mean_size": 5.6, "mean_absolute_difference_in_changes_between_members_as_percent_of_their_mean_size": 77.8}}}, {"quantity": "the largest rise on the whole way from the reactants to the products, any desorption included, in eV", "methods_and_checks": ["Plane-wave PAW DFT on slabs in VASP 6.6.1, with no zero-point terms. A learned potential proposed the structures, r²SCAN+rVV10 converged them, and any other method is a single point on those. Where 17 saddles from the same search were set against experiments, mostly for small molecules on silicon and metals, r²SCAN+rVV10's energy from the gas was off by 0.38 eV on average (70% of their mean size), and too low in 16. Against seven measured activation energies of eliminations from silanes, halodisilanes and germanes in the gas, r²SCAN+rVV10 with zero-point terms was off by 0.18 eV on average (8%), and missed our mark on the changes between like reactions (0.28 eV off, or about 100% of their mean size). On those molecules ωB97M-V (7%) and CCSD(T) (5%) met our marks. The highest step of one atom's removal didn't predict the measured activation energies of eight whole etches of Si and SiO₂, and missed our mark. Three of those, all by halogens or their atoms, had a stage for which no path to a stable product was found, and the other five were off by 0.8 eV on average (about 80%). These checks, and any counts of repeated searches, are from calculations in our DFT code, another code. The quickest 26 of 28 steps that were searched afresh in both codes had the same sort of outcome, though in one a search found only a part of the path. Their r²SCAN+rVV10 barriers and other energies differed by a mean 0.018 eV (under 2%), and by at most 0.05 eV but for two reaction energies (0.13 and 0.28 eV), whose searches probably found different products. The other 2 weren't compared. RPBE has no dispersion term, so can put a state that dispersion binds, as it does a large adsorbed molecule, far too high. The methods' agreement is therefore also counted without it. A value “on a cluster” is a hybrid's on the slab, corrected to the named method on a cluster that is cut from it, and so isn't independent of that hybrid's."], "members": [{"member": "H₂O", "note": "Its own record lists a doubt.", "r²SCAN+rVV10": 1.2, "HSE06-D3(BJ)": 1.35, "rev-vdW-DF2": 1.26, "RPBE": 1.64, "ωB97M-V on a cluster": 1.3}, {"member": "none", "note": "Its own record lists a doubt.", "r²SCAN+rVV10": 1.11, "HSE06-D3(BJ)": 1.15, "rev-vdW-DF2": 1.07, "RPBE": 1.31, "ωB97M-V on a cluster": 1.14}], "agreement": {"margin": 0.03, "all methods but RPBE and ωB97M-V on a cluster": {"on_each_member's_sign": {"agree": 2, "disagree": 0}, "on_each_pair's_order": {"agree": 1, "disagree": 0}}, "all methods": {"on_each_member's_sign": {"agree": 2, "disagree": 0}, "on_each_pair's_order": {"agree": 1, "disagree": 0}}, "HSE06-D3(BJ) against r²SCAN+rVV10": {"on_each_member's_sign": {"agree": 2, "disagree": 0}, "on_each_pair's_order": {"agree": 1, "disagree": 0}, "mean_difference": 0.095, "mean_absolute_difference_as_percent_of_the_mean_size": 8.2, "mean_absolute_difference_in_changes_between_members_as_percent_of_their_mean_size": 122.2}, "rev-vdW-DF2 against r²SCAN+rVV10": {"on_each_member's_sign": {"agree": 2, "disagree": 0}, "on_each_pair's_order": {"agree": 1, "disagree": 0}, "mean_difference": 0.01, "mean_absolute_difference_as_percent_of_the_mean_size": 4.3, "mean_absolute_difference_in_changes_between_members_as_percent_of_their_mean_size": 111.1}, "RPBE against r²SCAN+rVV10": {"on_each_member's_sign": {"agree": 2, "disagree": 0}, "on_each_pair's_order": {"agree": 1, "disagree": 0}, "mean_difference": 0.32, "mean_absolute_difference_as_percent_of_the_mean_size": 27.7, "mean_absolute_difference_in_changes_between_members_as_percent_of_their_mean_size": 266.7}, "ωB97M-V on a cluster against r²SCAN+rVV10": {"on_each_member's_sign": {"agree": 2, "disagree": 0}, "on_each_pair's_order": {"agree": 1, "disagree": 0}, "mean_difference": 0.065, "mean_absolute_difference_as_percent_of_the_mean_size": 5.6, "mean_absolute_difference_in_changes_between_members_as_percent_of_their_mean_size": 77.8}}}, {"quantity": "the saddle's energy from the gas, in eV", "methods_and_checks": ["Plane-wave PAW DFT on slabs in VASP 6.6.1, with no zero-point terms. A learned potential proposed the structures, r²SCAN+rVV10 converged them, and any other method is a single point on those. Where 17 saddles from the same search were set against experiments, mostly for small molecules on silicon and metals, r²SCAN+rVV10's energy from the gas was off by 0.38 eV on average (70% of their mean size), and too low in 16. Against seven measured activation energies of eliminations from silanes, halodisilanes and germanes in the gas, r²SCAN+rVV10 with zero-point terms was off by 0.18 eV on average (8%), and missed our mark on the changes between like reactions (0.28 eV off, or about 100% of their mean size). On those molecules ωB97M-V (7%) and CCSD(T) (5%) met our marks. The highest step of one atom's removal didn't predict the measured activation energies of eight whole etches of Si and SiO₂, and missed our mark. Three of those, all by halogens or their atoms, had a stage for which no path to a stable product was found, and the other five were off by 0.8 eV on average (about 80%). These checks, and any counts of repeated searches, are from calculations in our DFT code, another code. The quickest 26 of 28 steps that were searched afresh in both codes had the same sort of outcome, though in one a search found only a part of the path. Their r²SCAN+rVV10 barriers and other energies differed by a mean 0.018 eV (under 2%), and by at most 0.05 eV but for two reaction energies (0.13 and 0.28 eV), whose searches probably found different products. The other 2 weren't compared. RPBE has no dispersion term, so can put a state that dispersion binds, as it does a large adsorbed molecule, far too high. The methods' agreement is therefore also counted without it. A value “on a cluster” is a hybrid's on the slab, corrected to the named method on a cluster that is cut from it, and so isn't independent of that hybrid's."], "members": [{"member": "H₂O", "note": "Its own record lists a doubt.", "r²SCAN+rVV10": 0.1, "HSE06-D3(BJ)": 0.31, "rev-vdW-DF2": 0.22, "RPBE": 1.17, "ωB97M-V on a cluster": 0.32}, {"member": "none", "note": "Its own record lists a doubt.", "r²SCAN+rVV10": 0.6, "HSE06-D3(BJ)": 0.69, "rev-vdW-DF2": 0.6, "RPBE": 1.11, "ωB97M-V on a cluster": 0.68}], "agreement": {"margin": 0.03, "all methods but RPBE and ωB97M-V on a cluster": {"on_each_member's_sign": {"agree": 2, "disagree": 0}, "on_each_pair's_order": {"agree": 1, "disagree": 0}}, "all methods": {"on_each_member's_sign": {"agree": 2, "disagree": 0}, "on_each_pair's_order": {"agree": 0, "disagree": 1}}, "HSE06-D3(BJ) against r²SCAN+rVV10": {"on_each_member's_sign": {"agree": 2, "disagree": 0}, "on_each_pair's_order": {"agree": 1, "disagree": 0}, "mean_difference": 0.15, "mean_absolute_difference_as_percent_of_the_mean_size": 42.9, "mean_absolute_difference_in_changes_between_members_as_percent_of_their_mean_size": 24.0}, "rev-vdW-DF2 against r²SCAN+rVV10": {"on_each_member's_sign": {"agree": 2, "disagree": 0}, "on_each_pair's_order": {"agree": 1, "disagree": 0}, "mean_difference": 0.06, "mean_absolute_difference_as_percent_of_the_mean_size": 17.1, "mean_absolute_difference_in_changes_between_members_as_percent_of_their_mean_size": 24.0}, "RPBE against r²SCAN+rVV10": {"on_each_member's_sign": {"agree": 2, "disagree": 0}, "on_each_pair's_order": {"agree": 0, "disagree": 1}, "mean_difference": 0.79, "mean_absolute_difference_as_percent_of_the_mean_size": 225.7, "mean_absolute_difference_in_changes_between_members_as_percent_of_their_mean_size": 112.0}, "ωB97M-V on a cluster against r²SCAN+rVV10": {"on_each_member's_sign": {"agree": 2, "disagree": 0}, "on_each_pair's_order": {"agree": 1, "disagree": 0}, "mean_difference": 0.15, "mean_absolute_difference_as_percent_of_the_mean_size": 42.9, "mean_absolute_difference_in_changes_between_members_as_percent_of_their_mean_size": 28.0}}}, {"quantity": "the adsorption energy, in eV", "methods_and_checks": ["Plane-wave PAW DFT on slabs in VASP 6.6.1, with no zero-point terms. A learned potential proposed the structures, r²SCAN+rVV10 converged them, and any other method is a single point on those. Where 17 saddles from the same search were set against experiments, mostly for small molecules on silicon and metals, r²SCAN+rVV10's energy from the gas was off by 0.38 eV on average (70% of their mean size), and too low in 16. Against seven measured activation energies of eliminations from silanes, halodisilanes and germanes in the gas, r²SCAN+rVV10 with zero-point terms was off by 0.18 eV on average (8%), and missed our mark on the changes between like reactions (0.28 eV off, or about 100% of their mean size). On those molecules ωB97M-V (7%) and CCSD(T) (5%) met our marks. The highest step of one atom's removal didn't predict the measured activation energies of eight whole etches of Si and SiO₂, and missed our mark. Three of those, all by halogens or their atoms, had a stage for which no path to a stable product was found, and the other five were off by 0.8 eV on average (about 80%). These checks, and any counts of repeated searches, are from calculations in our DFT code, another code. The quickest 26 of 28 steps that were searched afresh in both codes had the same sort of outcome, though in one a search found only a part of the path. Their r²SCAN+rVV10 barriers and other energies differed by a mean 0.018 eV (under 2%), and by at most 0.05 eV but for two reaction energies (0.13 and 0.28 eV), whose searches probably found different products. The other 2 weren't compared. RPBE has no dispersion term, so can put a state that dispersion binds, as it does a large adsorbed molecule, far too high. The methods' agreement is therefore also counted without it. A value “on a cluster” is a hybrid's on the slab, corrected to the named method on a cluster that is cut from it, and so isn't independent of that hybrid's."], "members": [{"member": "H₂O", "note": "Its own record lists a doubt.", "r²SCAN+rVV10": -1.1, "HSE06-D3(BJ)": -1.04, "rev-vdW-DF2": -1.04, "RPBE": -0.47, "ωB97M-V on a cluster": -0.98}, {"member": "none", "note": "Its own record lists a doubt.", "r²SCAN+rVV10": -0.51, "HSE06-D3(BJ)": -0.47, "rev-vdW-DF2": -0.47, "RPBE": -0.2, "ωB97M-V on a cluster": -0.46}], "agreement": {"margin": 0.03, "all methods but RPBE and ωB97M-V on a cluster": {"on_each_member's_sign": {"agree": 2, "disagree": 0}, "on_each_pair's_order": {"agree": 1, "disagree": 0}}, "all methods": {"on_each_member's_sign": {"agree": 2, "disagree": 0}, "on_each_pair's_order": {"agree": 1, "disagree": 0}}, "HSE06-D3(BJ) against r²SCAN+rVV10": {"on_each_member's_sign": {"agree": 2, "disagree": 0}, "on_each_pair's_order": {"agree": 1, "disagree": 0}, "mean_difference": 0.05, "mean_absolute_difference_as_percent_of_the_mean_size": 6.2, "mean_absolute_difference_in_changes_between_members_as_percent_of_their_mean_size": 3.4}, "rev-vdW-DF2 against r²SCAN+rVV10": {"on_each_member's_sign": {"agree": 2, "disagree": 0}, "on_each_pair's_order": {"agree": 1, "disagree": 0}, "mean_difference": 0.05, "mean_absolute_difference_as_percent_of_the_mean_size": 6.2, "mean_absolute_difference_in_changes_between_members_as_percent_of_their_mean_size": 3.4}, "RPBE against r²SCAN+rVV10": {"on_each_member's_sign": {"agree": 2, "disagree": 0}, "on_each_pair's_order": {"agree": 1, "disagree": 0}, "mean_difference": 0.47, "mean_absolute_difference_as_percent_of_the_mean_size": 58.4, "mean_absolute_difference_in_changes_between_members_as_percent_of_their_mean_size": 54.2}, "ωB97M-V on a cluster against r²SCAN+rVV10": {"on_each_member's_sign": {"agree": 2, "disagree": 0}, "on_each_pair's_order": {"agree": 1, "disagree": 0}, "mean_difference": 0.085, "mean_absolute_difference_as_percent_of_the_mean_size": 10.6, "mean_absolute_difference_in_changes_between_members_as_percent_of_their_mean_size": 11.9}}}, {"quantity": "the reaction energy, in eV", "methods_and_checks": ["Plane-wave PAW DFT on slabs in VASP 6.6.1, with no zero-point terms. A learned potential proposed the structures, r²SCAN+rVV10 converged them, and any other method is a single point on those. Where 17 saddles from the same search were set against experiments, mostly for small molecules on silicon and metals, r²SCAN+rVV10's energy from the gas was off by 0.38 eV on average (70% of their mean size), and too low in 16. Against seven measured activation energies of eliminations from silanes, halodisilanes and germanes in the gas, r²SCAN+rVV10 with zero-point terms was off by 0.18 eV on average (8%), and missed our mark on the changes between like reactions (0.28 eV off, or about 100% of their mean size). On those molecules ωB97M-V (7%) and CCSD(T) (5%) met our marks. The highest step of one atom's removal didn't predict the measured activation energies of eight whole etches of Si and SiO₂, and missed our mark. Three of those, all by halogens or their atoms, had a stage for which no path to a stable product was found, and the other five were off by 0.8 eV on average (about 80%). These checks, and any counts of repeated searches, are from calculations in our DFT code, another code. The quickest 26 of 28 steps that were searched afresh in both codes had the same sort of outcome, though in one a search found only a part of the path. Their r²SCAN+rVV10 barriers and other energies differed by a mean 0.018 eV (under 2%), and by at most 0.05 eV but for two reaction energies (0.13 and 0.28 eV), whose searches probably found different products. The other 2 weren't compared. RPBE has no dispersion term, so can put a state that dispersion binds, as it does a large adsorbed molecule, far too high. The methods' agreement is therefore also counted without it. A value “on a cluster” is a hybrid's on the slab, corrected to the named method on a cluster that is cut from it, and so isn't independent of that hybrid's. A relay comes back unchanged, so it can't change this energy. Any differences here only show which forms of the surface and the product each case's search found."], "members": [{"member": "H₂O", "note": "Its own record lists a doubt.", "r²SCAN+rVV10": -0.7, "HSE06-D3(BJ)": -0.53, "rev-vdW-DF2": -0.52, "RPBE": -0.06, "ωB97M-V on a cluster": -0.72}, {"member": "none", "note": "Its own record lists a doubt.", "r²SCAN+rVV10": -0.69, "HSE06-D3(BJ)": -0.53, "rev-vdW-DF2": -0.52, "RPBE": -0.06, "ωB97M-V on a cluster": -0.72}], "agreement": {"margin": 0.03, "all methods but RPBE and ωB97M-V on a cluster": {"on_each_member's_sign": {"agree": 2, "disagree": 0}, "on_each_pair's_order": {"agree": 0, "disagree": 0, "too_close_to_tell": 1}}, "all methods": {"on_each_member's_sign": {"agree": 2, "disagree": 0}, "on_each_pair's_order": {"agree": 0, "disagree": 0, "too_close_to_tell": 1}}, "HSE06-D3(BJ) against r²SCAN+rVV10": {"on_each_member's_sign": {"agree": 2, "disagree": 0}, "on_each_pair's_order": {"agree": 0, "disagree": 0, "too_close_to_tell": 1}, "mean_difference": 0.165, "mean_absolute_difference_as_percent_of_the_mean_size": 23.7, "mean_absolute_difference_in_changes_between_members_as_percent_of_their_mean_size": null}, "rev-vdW-DF2 against r²SCAN+rVV10": {"on_each_member's_sign": {"agree": 2, "disagree": 0}, "on_each_pair's_order": {"agree": 0, "disagree": 0, "too_close_to_tell": 1}, "mean_difference": 0.175, "mean_absolute_difference_as_percent_of_the_mean_size": 25.2, "mean_absolute_difference_in_changes_between_members_as_percent_of_their_mean_size": null}, "RPBE against r²SCAN+rVV10": {"on_each_member's_sign": {"agree": 2, "disagree": 0}, "on_each_pair's_order": {"agree": 0, "disagree": 0, "too_close_to_tell": 1}, "mean_difference": 0.635, "mean_absolute_difference_as_percent_of_the_mean_size": 91.4, "mean_absolute_difference_in_changes_between_members_as_percent_of_their_mean_size": null}, "ωB97M-V on a cluster against r²SCAN+rVV10": {"on_each_member's_sign": {"agree": 2, "disagree": 0}, "on_each_pair's_order": {"agree": 0, "disagree": 0, "too_close_to_tell": 1}, "mean_difference": -0.025, "mean_absolute_difference_as_percent_of_the_mean_size": 3.6, "mean_absolute_difference_in_changes_between_members_as_percent_of_their_mean_size": null}}}]}